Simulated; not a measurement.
{"formula": "TcAl4", "space_group": "Cm", "property": "plasma frequency and Fermi velocity", "method": {"name": "r²SCAN", "program": "The DFT code and BoltzTraP2 26.3.1", "known_error": "In our tests on 28 metals, its plasma frequencies missed the measured ones by 13% in the median and were mostly too high, most of all in the magnets Fe and FeSn, at 1.7 and 2.6 times the measured."}, "notes": ["BoltzTraP2 interpolated the bands from 1986 irreducible k-points. The sums over the Fermi surface are at 300 K, without spin–orbit coupling. The plasma frequency is Drude's, unscreened. All electrons are taken to have one mean free path λ, which isn't calculated. Correlations that make electrons heavier are left out."], "values": {"plasma_frequency_eV": 2.07, "rms_fermi_velocity_1e5_m_per_s": 2.54, "resistivity_times_mean_free_path_1e-16_ohm_m2": 33.2, "lowest_plasma_frequency_eV": 1.66, "highest_plasma_frequency_eV": 2.56, "resistivity_times_mean_free_path_along_best_axis_1e-16_ohm_m2": 26.0, "resistivity_times_mean_free_path_along_worst_axis_1e-16_ohm_m2": 45.8}, "structure": {"cell": {"a": 5.161, "b": 17.501, "c": 5.11, "beta": 100.54}, "sites": [["Tc", "2a", 0, 0, 0], ["Tc", "4b", 0.1553, 0.3622, 0.6652], ["Al", "2a", 0.4941, 0, 0.8479], ["Al", "2a", 0.8387, 0, 0.485], ["Al", "4b", 0.165, 0.1191, 0.7751], ["Al", "4b", 0.2938, 0.2323, 0.4086], ["Al", "4b", 0.3173, 0.3739, 0.1878], ["Al", "4b", 0.3358, 0.0762, 0.3085], ["Al", "4b", 0.4662, 0.248, 0.9268]], "relaxed_in": "r²SCAN", "starting_structure": "a calculated one from the Materials Project"}, "ground_state": {"method": "r²SCAN", "program": "dft", "energy_above_hull_meV_per_atom": 0, "magnetic_order": "none"}, "notes_on_the_results": {"notes": ["The plasma frequency is 2.56 eV at 2° from a, 1.89 at 2° from the normal to the ab plane and 1.66 along b, with a root mean square of 2.07. On their own k-mesh, these sums have 0.39 states per eV and atom at the Fermi level.", "The resistivity times λ is 26.0 × 10⁻¹⁶ Ω m² at 3° from the normal to the bc plane, 33.3 at 3° from c and 45.8 along b, with a harmonic mean of 33.2."]}, "run_times": {"this_property": ["r²SCAN single point with band energies, 8 runs (15 atoms, 216 k-points): from 13 s (bands at 107 k-points) to 50 s (bands at 993 k-points) on 16 vCPUs (AMD EPYC), summing to 3.7 min.", "BoltzTraP2, band interpolation and Boltzmann transport, 4 runs (15 atoms, 4 bands): from 2 s (107 irreducible k-points) to 15 s (1,986 irreducible k-points) on 4 vCPUs (Intel Xeon), summing to 23 s.", "Together these used 61 vCPU-minutes."]}}